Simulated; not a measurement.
{"formula": "KFe3(SO4)2(OH)6", "space_group": "R-3m", "property": "effective masses", "method": {"name": "r²SCAN+U without spin–orbit coupling or phonons, as the bare bands' conductivity masses, averaged over each edge's carriers at 300 K", "program": "The DFT code and BoltzTraP2 26.3.1"}, "notes": ["A carrier's mass is the harmonic mean over directions.", "The distance to the next band is the least at one k-point, among the states within 0.1 eV of the edge.", "The masses are averaged over magnetic domains.", "A density-of-states mass is that of one band with both spins which would hold as many carriers.", "The moments are held in their order, which a real crystal may have lost at 300 K. Another order, even of nearly the same energy, can halve or double a heavy mass.", "Values are capped at 50 mₑ. A heavier mass is only rough, and the interpolation's noise can make it far too light.", "These masses can depend strongly on the U, and with the same U two codes differed by a quarter in one of our tests. Real carriers in such a crystal may hop as small polarons, which are left out.", "Coordinates of k are in the reciprocal axes of the conventional cell.", "The remaining notes are on the crystal's structure and ground state.", "In our tests on oxides, the gap in r²SCAN with a U missed measured ones by 0.5 eV on average, and was about as often too wide as too narrow.", "r²SCAN+U can choose the wrong magnetic order, or give one to a crystal that really has none."], "caution": "Some of these results are doubtful; see the notes after them.", "structure": {"cell": {"a": 7.335, "c": 17.155}, "sites": [["K", "3a", 0, 0, 0], ["Fe", "9d", 0.5, 0, 0.5], ["H", "18h", 0.1366, 0.8634, 0.5552], ["S", "6c", 0, 0, 0.3092], ["O", "6c", 0, 0, 0.3947], ["O", "18h", 0.1103, 0.8897, 0.7199], ["O", "18h", 0.1273, 0.8727, 0.1356]], "relaxed_in": "r²SCAN+U (U = 2.5 eV on Fe)", "starting_structure": "a calculated one from the Materials Project"}, "values": {"electron_mass_mₑ": 4.8, "electron_masses_by_direction_mₑ": {"in the ab plane": 3.3, "along c": "over 50"}, "electron_density_of_states_mass_mₑ": 8.3, "effective_density_of_conduction_states_at_300_K_per_cm3": 6e+20, "conduction_bottom_at": "Γ", "distance_to_the_next_conduction_band_of_its_spin_eV": 0.0, "distance_to_the_conduction_bottom_of_the_other_spin_eV": 0.2, "hole_mass_mₑ": 1.7, "hole_masses_by_direction_mₑ": {"in the ab plane": 1.1, "along c": 21}, "hole_density_of_states_mass_mₑ": 1.7, "effective_density_of_valence_states_at_300_K_per_cm3": 5.7e+19, "valence_top_at": "zone-boundary point k = (0, 0.5, 1)", "distance_to_the_next_valence_band_of_its_spin_eV": 0.62, "distance_to_the_valence_top_of_the_other_spin_eV": 0.47}, "ground_state": {"method": "r²SCAN+U", "program": "dft", "energy_above_hull_meV_per_atom": 0, "magnetic_order": "ferrimagnetic", "kind_of_order_is_decided_in_this_method": false}, "notes_on_the_results": {"notes": ["Electrons, whose edge lies at Γ: 3.28 mₑ in the ab plane and 83 along c, with a harmonic mean of 4.82. Their density-of-states mass, that of one band with both spins which would hold as many carriers as all their valleys do, is 8.30 mₑ. At the edge's own wavevector, the next band of its spin lies 0.06 eV higher. Among the states within 0.1 eV of the edge, that vertical distance falls to zero. The other spin's edge lies about 0.20 eV higher.", "The remaining notes are on the crystal's structure and ground state.", "Learned potentials relaxed some other structures of this formula and put them higher, and DFT didn't calculate them, so one may still be lower.", "The magnetic order is undecided, since the lowest states are too close to rank with confidence.", "The gap depends on the order: in r²SCAN+U and on the same k-points, another state, with opposed spins and no net moment, has a gap that is 0.34 eV wider.", "A non-collinear magnetic order, of which none was calculated, is likely to be lower.", "In its magnetic order, a distortion shifts atoms by up to 0.01 Å, which is averaged out in the structure that is given."], "on_the_method": {"known_error": "We have no test on magnets or on bands as narrow as its electrons', whose masses depend strongly on the functional and the U, and whose real carriers often hop as small polarons."}}, "run_times": {"this_property": ["r²SCAN+U single point with band energies, 6 runs (26 atoms, 6×6×6 k-mesh, spin-polarised): from 26 s (bands at 1 k-point) to 80 s (bands at 292 k-points) on 16 vCPUs (AMD EPYC), summing to 4.9 min.", "BoltzTraP2, band interpolation and Boltzmann transport (26 atoms, 11 bands, 572 irreducible k-points): 7 s on 4 vCPUs (AMD EPYC).", "Together these used 79 vCPU-minutes."]}}